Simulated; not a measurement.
{"property": "adsorption energy", "adsorbate": "IMe", "adsorbate_name": "1,3-dimethylimidazol-2-ylidene", "adsorbate_formula": "C5H8N2", "surface": "bare Ru(0001)", "series": ["Adsorption of IMe on the close-packed faces of bare metals, changing the metal", "Adsorption of IMe on the metals, nitrides and oxides that meet in selective deposition, changing the surface", "Adsorption of IMe on Ru(0001), changing how the surface is ended"], "definition": "The energy of the slab with one adsorbate, less those of the relaxed clean slab and the free adsorbate, so that a negative one means binding. It has no zero-point, thermal or spin–orbit term.", "method": "Plane-wave PAW DFT, with a dipole correction and Gaussian smearing of 0.2 eV, extrapolated to none. r²SCAN+rVV10 relaxed the slabs at a cutoff of 570 eV with a shifted 2×2 mesh, and their energies are single points with a shifted 3×3 mesh. rev-vdW-DF2 and vdW-DF2 each relaxed the lowest structure and its references again, with no search of its own (so a looser form may be lower in it) and with the slab scaled to its own lattice, at 510 eV (570 for vdW-DF2). The free adsorbate is in a box, at Γ with 0.01 eV of smearing, relaxed from a conformer that the learned potential OrbMol chose. The DFT code's cutoffs are the middle of a smooth edge, and its single points have its search for lower electronic states. The slab's runs have no spin.", "slab": "The slab was cut from the bulk crystal, with 4 atomic layers. The lowest 2 are held at the bulk's places. Its cell has 64 Ru, and one adsorbate on one side, which is 0.99 per nm².", "search": "The learned potential PET-MAD with D3 and another learned potential proposed poses from 240 starts and 48 further moves. DFT took a few steps in 10 trials, and went on to relax 2. The search was for the whole molecule, and didn't look for its reactions, whose products may lie much lower. Starts were put in contact, so a barrier may lie between the gas and a structure here.", "known_errors": "Against 16 measured energies of NH₃ and small organic molecules on Cu, Ag, Au and Pt, r²SCAN+rVV10 failed our check. It missed them by 0.22 eV on average (31% of their mean), always binding too strongly, and changes between like cases by 0.22 eV (42%). The other methods' errors in the energies were 11% in rev-vdW-DF2, 34% in vdW-DF2 and 55% in RPBE (4 cases). Against the RPA on its own structures, on Cu, Ru, Mo and TiN, r²SCAN+rVV10 bound molecules more strongly by 0.42 eV on average (44%, in 38 cases), and atoms and radicals by 0.45 eV (12%, in 17). rev-vdW-DF2 did so by 21% and 13%. In 70 random cases, two searches that were at least as thorough as this one differed by over 0.05 eV in five (by up to 1.2 eV, or about 50%), and in a sixth only one of them found a minimum with the molecule whole. So a lower structure is missed in a few per cent or more. In 25 cases, 1.3 to 2 times the area moved the energy by 0.02 eV on average (1%), and 0.19 at most. On ten metallic faces two more held layers moved CO's and O's energies by 0.06 eV on average (2%), and by 0.13 at most.", "adsorption_energy_eV": {"r²SCAN+rVV10": -3.11, "rev-vdW-DF2": -2.78, "vdW-DF2": -1.09}, "agreement": "The 3 functionals agree on the sign. They span 2.02 eV, or 65% of r²SCAN+rVV10's value.", "log10_of_the_desorption_rate_per_s": {"about": "Only an estimate, which takes the binding energy for the barrier. Its prefactor of 1e16 per second is assumed, and could be off by two or three powers of ten. Each 0.1 eV of error in the energy is about another, and r²SCAN+rVV10 mostly binds too strongly, so the true rate is probably higher, and may lie outside the range. A reaction may come first.", "150 °C": {"r²SCAN+rVV10": -21, "range_over_the_functionals": [-21, 3]}, "300 °C": {"r²SCAN+rVV10": -11, "range_over_the_functionals": [-11, 6]}}, "in_r²SCAN+rVV10": {"geometry": {"about": "A bond here is a distance within 0.4 Å of the sum of two covalent radii, or 0.3 Å with H.", "binding": "1 of its C is bonded to 3 Ru of the surface; 2 of its N are each bonded to 1 Ru of the surface; 2 of its C are each bonded to 1 Ru of the surface.", "bonds_to_the_surface": {"adsorbate C (which had bonds to 2 N) to surface Ru": {"ang": [2.12, 2.35, 2.35], "bond_index_ICOBI": [0.62, 0.22, 0.22]}, "adsorbate N (which had bonds to 3 C) to surface Ru": {"ang": [2.07, 2.07], "bond_index_ICOBI": [0.35, 0.35]}, "adsorbate C (which had bonds to 1 C, 1 H and 1 N) to surface Ru": {"ang": [2.21, 2.21], "bond_index_ICOBI": [0.45, 0.44]}}, "height_of_its_lowest_C_over_the_outermost_Ru_ang": 1.64, "its_most_changed_bonds_free_and_adsorbed_ang": {"C–N": [[1.364, 1.457], [1.364, 1.456], [1.383, 1.459], [1.383, 1.459]], "C–C": [[1.354, 1.431]]}, "largest_move_in_the_slab_but_for_H_ang": {"Ru": 0.26}, "shortest_distance_to_its_periodic_images_ang": 4.67}, "parts_of_the_energy_eV": {"straining_the_slab": 0.66, "straining_the_adsorbate": 2.54, "between_its_periodic_images_without_the_slab": 0.02, "joining_the_two_in_those_shapes": -6.33}, "rVV10's_term_within_the_whole_eV": -0.82, "bader_charges_e": {"net_on_the_adsorbate's_atoms": -0.5, "at_its_closest_bonds_before_and_after": {"adsorbate N (which had bonds to 3 C)": [-1.31, -1.1], "adsorbate C (which had bonds to 1 C, 1 H and 1 N)": [0.38, 0.17], "adsorbate C (which had bonds to 2 N)": [0.79, 0.3], "surface Ru": [-0.06, 0.1]}}, "dipole_of_the_free_adsorbate_debye": 2.51, "work_function_clean_and_covered_eV": [5.15, 3.6], "d_band_centre_of_the_clean_site_from_the_fermi_level_eV": {"Ru": -1.59}, "other_relaxed_structures": [{"binding": "1 of its C is bonded to 1 Ru of the surface.", "closest_bonds": ["adsorbate C (which had bonds to 2 N) to surface Ru, 2.07 Å"], "energy_from_the_same_zero_eV": -2.73}], "structure": {"about": "In Å, from the slab's nearest atom, with z along the outward normal.", "cell_ang": [[10.788, 0.0, 0.0], [-5.394, 9.343, 0.0], [0.0, 0.0, 27.0]], "adsorbate": ["C 0.72 -0.49 3.00", "N -0.27 0.03 2.05", "C -0.70 1.41 2.21", "C -2.14 1.41 2.21", "N -2.57 0.03 2.06", "C -3.56 -0.49 3.00", "C -1.42 -0.79 1.70", "H 1.64 0.09 2.90", "H 0.33 -0.42 4.02", "H 0.92 -1.53 2.75", "H -0.08 2.03 2.84", "H -2.75 2.03 2.84", "H -3.17 -0.42 4.02", "H -4.48 0.09 2.90", "H -3.76 -1.53 2.75"], "nearest_atoms_of_the_slab": ["Ru 0.00 0.00 0.00", "Ru -2.84 -0.01 0.00", "Ru -1.41 -2.30 0.21", "Ru -1.42 2.28 0.30", "Ru 1.32 -2.38 0.05", "Ru -4.17 -2.38 0.04", "Ru -5.49 0.01 0.03", "Ru 2.65 0.02 0.03", "Ru -4.14 2.38 0.04", "Ru 1.30 2.38 0.04", "Ru -0.08 4.67 0.06", "Ru -2.75 4.68 0.05"]}}, "as_the_other_functionals_relaxed_it": {"rev-vdW-DF2": {"lattice_longer_by_percent": 0.5, "bond_from_its_C_to_Ru_ang": 2.12}, "vdW-DF2": {"lattice_longer_by_percent": 3.6, "bond_from_its_C_to_Ru_ang": 2.18}}, "orbital_levels_from_the_vacuum_eV": {"about": "An empty level within 1.2 eV of the vacuum is left out.", "r²SCAN+rVV10": {"free_adsorbate": {"highest_filled": -5.04}}}, "runs_below": "They are those on the slab with its adsorbate, and any that ran out of memory. The references' had like inputs, and are left out with their warnings. The first steps were stopped after six on purpose, which the DFT code can call a failure.", "run_times": ["relaxations with a learned potential, and not DFT (79 atoms): 29 s on one shared H100.", "search for poses with the learned potential PET-MAD-S 1.6.0 and D3 (79 atoms): 641 s on 16 vCPUs (Intel Xeon).", "r²SCAN+rVV10 first steps from several poses in the DFT code, 3 runs (79 atoms): 353 to 2,311 s each on 8 vCPUs (AMD EPYC, Intel Xeon).", "r²SCAN+rVV10 relaxation, 2 runs (79 atoms): 133 to 441 s each on 8 vCPUs (AMD EPYC).", "r²SCAN+rVV10 single point, 2 runs (79 atoms): 263 to 609 s each on 8 vCPUs (AMD EPYC).", "rev-vdW-DF2 relaxation (79 atoms): 511 s on 8 vCPUs (Intel Xeon).", "rev-vdW-DF2 single point (79 atoms): 92 s on 8 vCPUs (AMD EPYC).", "vdW-DF2 relaxation (79 atoms): 182 s on 8 vCPUs (AMD EPYC).", "vdW-DF2 single point (79 atoms): 81 s on 8 vCPUs (AMD EPYC)."]}